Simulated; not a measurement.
{"formula": "Tl2CaCeS4", "space_group": "P2/m", "property": "effective masses", "method": {"name": "r²SCAN+rVV10 without spin–orbit coupling or phonons, as the bare bands' conductivity masses, averaged over each edge's carriers at 300 K", "program": "The DFT code and BoltzTraP2 26.3.1"}, "notes": ["A carrier's mass is the harmonic mean over directions.", "The distance to the next band is the least at one k-point, among the states within 0.1 eV of the edge.", "Spin–orbit coupling on its heavy atoms can change the masses markedly.", "Values are capped at 50 mₑ. A heavier mass is only rough, and the interpolation's noise can make it far too light.", "Coordinates of k are in the reciprocal axes of the conventional cell.", "The remaining notes are on the crystal's structure and ground state.", "r²SCAN leaves the 4f electron of trivalent Ce at the Fermi level, which can make an insulator a metal. A partly filled 4f shell has several states in r²SCAN, and a calculation can end in one that is up to 0.1 eV per atom above the lowest.", "With spin–orbit coupling a gap in r²SCAN+rVV10 is usually too narrow, so it needn't be nearer the real one than the gap without."], "caution": "Some of these results are doubtful; see the notes after them.", "values": {"electron_mass_mₑ": 18, "electron_masses_by_direction_mₑ": {"along b": 8.4, "along [101]": 22, "at 7° from [10−1]": "over 50"}, "electron_density_of_states_mass_mₑ": 19, "effective_density_of_conduction_states_at_300_K_per_cm3": 2.1e+21, "conduction_bottom_at": "zone-boundary point k = (0, 0.5, 0)", "distance_to_the_next_conduction_band_eV": 0.0, "hole_mass_mₑ": 0.67, "hole_masses_by_direction_mₑ": {"at 5° from the normal to the ab plane": 0.37, "along b": 0.85, "at 5° from a": 1.6}, "hole_density_of_states_mass_mₑ": 0.77, "effective_density_of_valence_states_at_300_K_per_cm3": 1.7e+19, "valence_top_at": "zone-boundary point k = (0, 0, 0.5)", "distance_to_the_next_valence_band_eV": 0.66}, "structure": {"cell": {"a": 6.985, "b": 4.111, "c": 7.736, "beta": 107.71}, "sites": [["Tl", "1a", 0, 0, 0], ["Tl", "1e", 0.5, 0.5, 0], ["Ca", "1f", 0, 0.5, 0.5], ["Ce", "1g", 0.5, 0, 0.5], ["S", "2m", 0.2481, 0, 0.7021], ["S", "2n", 0.275, 0.5, 0.2969]], "relaxed_in": "r²SCAN+rVV10", "starting_structure": "a calculated one from the Alexandria database"}, "ground_state": {"method": "r²SCAN+rVV10", "program": "dft", "energy_above_hull_meV_per_atom": 30, "magnetic_order": "none"}, "notes_on_the_results": {"notes": ["Electrons, whose edge lies at the zone-boundary point k = (0, 0.5, 0): 8.37 mₑ along b, 22.4 along [101] and 460 at 7° from [10−1], with a harmonic mean of 18.0. Their density-of-states mass, with all bands and valleys, is 19.3 mₑ. At the edge's own wavevector, the next band lies 0.04 eV higher. Among the states within 0.1 eV of the edge, that vertical distance falls to zero.", "The gap of these bands, 0.48 eV, is well under HSE06's with spin–orbit coupling, 1.01, so their edges may be other states than the real ones, or have other shapes.", "The conduction band may be cerium's 4f, which r²SCAN misplaces.", "A check of the slopes at some points suggests that the interpolation makes the electrons about 13% too heavy.", "The remaining notes are on the crystal's structure and ground state.", "In r²SCAN+rVV10, a gap as narrow as this crystal's is often half the real one, or less.", "Its Ce comes out tetravalent, with no moment, which is doubtful in a compound without N, O, F or Cl: in our tests Ce was trivalent in all 30 such compounds that had a gap and a measured structure, though most of their formulas ask for that. So the real crystal, if it exists, may have moments on Ce, and then a narrower gap or none, whatever the method's usual error."], "on_the_method": {"known_error": "We have no test on bands as narrow as its electrons', whose masses depend strongly on the functional, and whose real carriers often hop as small polarons."}}, "run_times": {"this_property": ["r²SCAN+rVV10 single point with band energies, 5 runs (8 atoms, 120 k-points): from 5 s (bands at 320 k-points) to 13 s (bands at 244 k-points) on 16 vCPUs, summing to 43 s.", "BoltzTraP2, band interpolation and Boltzmann transport (8 atoms, 8 bands, 570 irreducible k-points): 10 s on 4 vCPUs (Intel Xeon).", "Together these used 12 vCPU-minutes."]}}